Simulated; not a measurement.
{"formula": "BaZn2Si2O7", "space_group": "Cmcm", "property": "Seebeck coefficient against doping and temperature", "of": {"carriers": "electrons"}, "method": {"name": "Boltzmann equation at a constant relaxation time, on HSE06's bands with spin–orbit coupling, as our own script fitted them to its levels and r²SCAN's", "program": "The DFT code and BoltzTraP2 26.3.1"}, "notes": ["BoltzTraP2 interpolated the bands from 130 k-points that symmetry leaves distinct, and misses further points near the edges by about 1 meV.", "Each mass is that of one parabolic band with as many electrons and the same conductivity or Seebeck coefficient.", "The values without an axis are for grains of all orientations side by side.", "While one sign of carrier conducts, the coefficient depends on how the relaxation time changes with energy, and not on its length. The second set of values has scattering in proportion to the density of states, which in doped crystals missed measurements by more, nearly always falling short, and sometimes had the wrong sign.", "The highest power factor is sought among the dopings of 10¹⁷ to 10²¹ per cm³ that give the coefficient the carriers' own sign, and leave the Fermi level within 0.5 eV of the gap.", "Doping only moves the Fermi level in the static crystal's bands, which is crude at 10²¹ per cm³. Phonon drag and polarons are left out, and whether the crystal can be so doped or so heated isn't calculated.", "The remaining notes are on the crystal's structure and ground state.", "The gap in r²SCAN is typically 20 to 30% too narrow, by our tests."], "caution": "Some of these results are doubtful; see the notes after them.", "values": {"net_doping_per_cm3": [1e+18, 1e+19, 1e+20, 1e+21], "seebeck_coefficient_microvolt_per_K": {"300 K": [-383, -194, -58, null], "600 K": [-473, -278, -109, null], "900 K": [-526, -329, -149, null]}, "seebeck_coefficient_with_scattering_by_density_of_states_microvolt_per_K": {"300 K": [-335, -154, -37, null], "600 K": [-425, -232, -75, null], "900 K": [-477, -281, -108, null]}, "seebeck_coefficient_by_axis_microvolt_per_K": {"a": {"300 K": [-383, -194, -58, null], "600 K": [-472, -277, -108, null], "900 K": [-525, -329, -148, null]}, "b": {"300 K": [-384, -195, -59, null], "600 K": [-473, -278, -110, null], "900 K": [-526, -330, -150, null]}, "c": {"300 K": [-383, -194, -58, null], "600 K": [-472, -278, -109, null], "900 K": [-526, -329, -149, null]}}, "conductivity_over_relaxation_time_1e18_per_ohm_m_s": {"300 K": [0.066, 0.65, 6.3, null], "600 K": [0.064, 0.64, 6.2, null], "900 K": [0.063, 0.63, 6.1, null]}, "conductivity_over_relaxation_time_by_axis_1e18_per_ohm_m_s": {"a": {"300 K": [0.064, 0.63, 6.1, null], "600 K": [0.062, 0.62, 6.0, null], "900 K": [0.061, 0.6, 5.8, null]}, "b": {"300 K": [0.067, 0.67, 6.5, null], "600 K": [0.066, 0.66, 6.4, null], "900 K": [0.065, 0.65, 6.3, null]}, "c": {"300 K": [0.066, 0.66, 6.3, null], "600 K": [0.064, 0.64, 6.2, null], "900 K": [0.063, 0.63, 6.1, null]}}, "fermi_level_above_the_conduction_band_bottom_eV": {"300 K": [-0.05, 0.02, 0.18, null], "600 K": [-0.15, -0.03, 0.17, null], "900 K": [-0.28, -0.1, 0.14, null]}, "conductivity_mass_in_electron_masses": {"300 K": [0.43, 0.43, 0.45, null], "600 K": [0.44, 0.44, 0.45, null], "900 K": [0.45, 0.45, 0.46, null]}, "seebeck_mass_in_electron_masses": {"300 K": [0.42, 0.42, 0.43, null], "600 K": [0.43, 0.43, 0.43, null], "900 K": [0.43, 0.43, 0.43, null]}, "highest_power_factor_over_relaxation_time_1e10_W_per_m_K2_s": {"300 K": 2.7, "600 K": 7.5, "900 K": 14}, "doping_at_that_power_factor_per_cm3": {"300 K": 2e+19, "600 K": 7e+19, "900 K": 1e+20}, "seebeck_coefficient_at_that_power_factor_microvolt_per_K": {"300 K": -131, "600 K": -132, "900 K": -134}, "gap_of_these_bands_eV": 5.27}, "structure": {"cell": {"a": 12.96, "b": 7.838, "c": 6.625}, "sites": [["Ba", "4c", 0, 0.2335, 0.25], ["Zn", "8e", 0.2747, 0, 0], ["Si", "8g", 0.1187, 0.7962, 0.25], ["O", "4c", 0, 0.881, 0.25], ["O", "8g", 0.1929, 0.9663, 0.25], ["O", "16h", 0.1317, 0.3104, 0.5445]], "relaxed_in": "r²SCAN", "starting_structure": "a calculated one from the Materials Project"}, "ground_state": {"method": "r²SCAN", "program": "dft", "energy_above_hull_meV_per_atom": 0, "magnetic_order": "none"}, "notes_on_the_results": {"notes": ["The bands are r²SCAN's, corrected by a fit to HSE06's own levels at 38 k-points. Near the edges the fit misses a point that is left out of it by about 7 meV, on average.", "The bands have a gap of 5.27 eV, against a gap of 4.02 eV in r²SCAN with spin–orbit coupling.", "Within 0.3 eV of their bottom, the conduction bands have minima at Γ (one valley).", "A null Seebeck coefficient at one doping is where the Fermi level would lie over 0.5 eV beyond the gap, which wasn't calculated.", "The remaining notes are on the crystal's structure and ground state.", "The crystal's relaxation began in space group Cmc2_1 with 24 atoms in the primitive cell, and ended within 0.03 Å of the higher symmetry of space group Cmcm."], "on_the_method": {"known_error": "In our only tests with gaps over 1 eV in r²SCAN, on three oxides and TiCoSb, whose gaps reach 2.2 eV, it fell short of all 14 measured coefficients, typically by a third."}}, "run_times": {"this_property": ["r²SCAN+SOC single point with band energies, 5 runs (24 atoms, 36 k-points): from 27 s (bands at 8 k-points) to 73 s (bands at 54 k-points) on 16 vCPUs (AMD EPYC), summing to 4.7 min.", "Gaussian-process model of a hybrid's correction to the bands, 3 runs: 1 s each on 4 vCPUs (AMD EPYC), summing to 3 s.", "HSE06+SOC single point with band energies, 5 runs (24 atoms, 3×3×3 k-mesh, bands at 6 k-points, light settings): 3.0 to 3.8 min each on 32 vCPUs (AMD EPYC), summing to 17 min.", "BoltzTraP2, band interpolation and Boltzmann transport (24 atoms, 15 bands, 130 irreducible k-points): 4 s on 4 vCPUs (AMD EPYC).", "BoltzTraP2, band interpolation and search for valleys (24 atoms, 15 bands, 130 irreducible k-points): 2 s on 4 vCPUs (AMD EPYC).", "Together these used 10 vCPU-hours."]}}